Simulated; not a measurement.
{"material": "ZrNi₃ on BAs(001)", "family": "metallic compounds on III–V and II–VI semiconductors", "design": {"semiconductor": "BAs", "face": "(001)", "contact": "ZrNi3"}, "name": "ZrNi₃ on BAs(001)", "semiconductor": "BAs", "semiconductor_face": "(001)", "contact": "ZrNi3", "contact_structure": "relaxed from COD 1523228", "contact_space_group": "P6_3/mmc", "spin": "none, so any magnetic order is left out", "terminating_element": null, "segregated_element": null, "method": "Periodic cells of alternating semiconductor and contact, each with two interfaces and its own orientation of the contact, which takes the strain. The learned potential PET-MAD chose each cell's endings and arrangement. Our DFT code then relaxed all but the semiconductor's middle in r²SCAN (PAW, 480 eV). A barrier joins r²SCAN's Fermi level to the bulk's HSE06 band edges through the electrostatic potential in that middle, with spin–orbit coupling in the valence edge. It and the interface energy are means of the cell's two interfaces. The interface energy is against the bulk semiconductor and the strained contact, whose strain energy is the learned potential's, at the chemical potentials given, which are in the middle of any range that is left free, and against the pure element for any added atoms. That with no reservoir has each cell at the potentials that favour it least, of those that the two crystals allow. A relaxation has settled once its forces are under 0.12 eV/Å and the next step promises under 0.03 eV, or once they are under 0.35 eV/Å and two steps have gained under 0.03 eV.", "check_against_measurements": {"summary": "This method failed its comparison with measurements on such contacts. Against 47 published barriers of cleanly laid contacts on III–V crystals, nearly all pure metals and two on an antimony-covered face, it was 0.30 eV off (root mean square), and 0.19 eV too low on average. The difference between two contacts on one crystal was 0.22 eV off, which is worse than the 0.17 eV of predicting none, though the difference between two semiconductors under one metal did beat that. These compounds, the ordered alloys and interface energies are unchecked. So these values are this method's, and aren't known to be a real contact's.", "properties": {}}, "notes": ["arsenic's chemical potential is against its layers as r²SCAN relaxed them, which lie much further apart than in grey arsenic", "every interface is clean and at 0 K; the search lets the outer 3 to 4 Å of each crystal mix, which for a reactive metal can take up most or all of the contact, as that may be only 11 Å thick", "the search is short and can miss the lowest arrangement, and the barriers have no image lowering or band bending", "the k-mesh is shifted to leave out the zone's centre, so states at a band's very edge aren't sampled; a negative barrier means that the Fermi level lies in the band, and its size is rough", "VASP supplied the band edges' small steps from the k-mesh to the true extrema, and the spin–orbit shift"], "caution": "Some of these results are doubtful; see the notes after them.", "electron_barrier_eV": 1.2, "hole_barrier_eV": 0.56, "hse06_band_gap_eV": 1.76, "interface_energy_J_per_m2": 0.86, "interface_energy_with_no_reservoir_J_per_m2": 1.26, "values_are": "means over the cells", "cells_without_a_result": 0, "barrier_standard_error_eV": 0.12, "barrier_standard_error_is": "from the difference between a cell's two interfaces", "chemical_potentials_against_the_elements_eV": {"B": -0.1, "As": -0.1, "Zr": -0.89, "Ni": -0.3}, "cells": [{"contact_face": "(11-21)", "contact_strains_percent": [4.9, -4.6], "area_angstrom2": 45.8, "formula": "As37B32Ni31Zr12", "electron_barrier_eV": 1.21, "hole_barrier_eV": 0.55, "interface_energy_J_per_m2": 0.83, "rough_electron_barriers_at_the_semiconductors_upper_and_lower_faces_from_the_field_in_its_middle_eV": [1.08, 1.34], "k_mesh": [4, 4, 1], "largest_force_eV_per_angstrom": 0.074, "relaxation_settled": true, "thickest_mixed_layer_angstrom": 1.0, "contact_atoms": 43, "contact_atoms_over_3.6_angstrom_from_the_semiconductors": 27, "structure_from_the_learned_potential": {"lattice_angstrom": [[6.769, 0.0, 0.0], [0.0, 6.769, 0.0], [1.926, 0.228, 34.073]], "species": ["Zr", "Ni", "Ni", "Ni", "Ni", "Ni", "Ni", "Zr", "Ni", "Ni", "Zr", "As", "As", "As", "As", "B", "B", "B", "B", "As", "As", "As", "As", "B", "B", "B", "B", "As", "As", "As", "As", "B", "B", "B", "B", "As", "As", "As", "As", "B", "B", "B", "B", "As", "As", "As", "As", "B", "B", "B", "B", "As", "As", "As", "As", "B", "B", "B", "B", "As", "As", "As", "As", "B", "B", "B", "B", "As", "As", "As", "As", "B", "B", "B", "B", "As", "As", "As", "As", "Zr", "Zr", "Ni", "Ni", "As", "Zr", "Ni", "Ni", "Ni", "Ni", "Ni", "Ni", "Zr", "Ni", "Ni", "Zr", "Ni", "Ni", "Ni", "Zr", "Ni", "Ni", "Ni", "Zr", "Ni", "Ni", "Ni", "Zr", "Ni", "Ni", "Ni", "Zr", "Ni"], "cartesian_positions_angstrom": [[4.5, 6.661, -12.656], [0.902, 3.256, -12.648], [2.08, 5.474, -12.61], [5.463, 2.25, -12.553], [6.567, 5.238, -11.565], [4.3, 4.274, -11.499], [3.234, 1.978, -11.442], [0.802, 0.826, -11.403], [3.085, 6.504, -10.535], [6.233, 3.128, -10.484], [1.909, 3.896, -10.39], [6.682, 5.25, -9.122], [3.356, 1.573, -9.096], [6.745, 1.559, -8.916], [3.498, 5.134, -8.828], [1.672, 5.083, -7.81], [5.042, 1.67, -7.794], [1.694, 1.689, -7.795], [5.146, 5.12, -7.711], [1.679, 3.386, -6.605], [5.088, 3.377, -6.6], [1.69, 0.002, -6.581], [5.082, 0.024, -6.528], [3.382, 3.398, -5.406], [3.378, 6.762, -5.375], [0.002, 3.371, -5.388], [0.008, 6.783, -5.367], [3.381, 5.075, -4.186], [3.379, 1.7, -4.197], [0.002, 5.074, -4.193], [0.009, 1.695, -4.178], [5.077, 1.692, -2.992], [5.077, 5.077, -2.992], [1.692, 1.692, -2.992], [1.692, 5.077, -2.992], [5.077, 3.384, -1.795], [5.077, 6.769, -1.795], [1.692, 3.384, -1.795], [1.692, 6.769, -1.795], [0.0, 6.769, -0.598], [0.0, 3.384, -0.598], [3.384, 6.769, -0.598], [3.384, 3.384, -0.598], [0.0, 1.692, 0.598], [0.0, 5.077, 0.598], [3.384, 1.692, 0.598], [3.384, 5.077, 0.598], [1.692, 5.077, 1.795], [1.692, 1.692, 1.795], [5.077, 5.077, 1.795], [5.077, 1.692, 1.795], [1.692, 6.769, 2.992], [1.692, 3.384, 2.992], [5.077, 6.769, 2.992], [5.077, 3.384, 2.992], [3.375, 3.382, 4.194], [3.374, 6.767, 4.178], [0.009, 3.382, 4.191], [0.009, 6.769, 4.183], [3.371, 5.089, 5.384], [3.368, 1.676, 5.381], [0.018, 5.083, 5.381], [0.014, 1.685, 5.386], [5.082, 5.084, 6.534], [5.07, 1.68, 6.535], [1.691, 5.082, 6.623], [1.695, 1.684, 6.625], [5.059, 3.382, 7.669], [5.083, -0.002, 7.724], [1.692, 3.384, 7.823], [1.687, -0.002, 7.868], [6.704, 3.376, 8.898], [3.424, 3.366, 8.959], [3.441, 0.0, 9.002], [6.712, 6.765, 9.045], [6.409, 4.953, 10.137], [3.71, 1.7, 10.16], [3.7, 5.053, 10.194], [6.432, 1.798, 10.2], [1.275, 6.484, 11.504], [2.572, 3.012, 12.359], [0.239, 1.891, 12.47], [3.508, 5.482, 12.473], [5.332, 0.127, 12.59], [5.94, 4.226, 13.351], [2.434, 0.682, 13.633], [4.644, 1.98, 13.698], [1.543, 5.16, 13.758], [3.498, 4.024, 14.642], [4.422, 6.293, 14.666], [1.19, 2.911, 14.667], [0.105, 0.502, 14.817], [2.312, 6.029, 15.824], [0.148, 4.849, 15.784], [3.304, 1.667, 15.925], [5.694, 2.788, 15.842], [2.078, 3.827, 16.859], [0.862, 1.712, 16.96], [4.47, 4.918, 16.964], [5.482, 0.553, 17.058], [6.619, 3.65, 17.989], [4.435, 2.503, 18.103], [0.919, 6.017, 18.095], [3.306, 0.304, 18.226], [6.376, 1.437, 19.128], [5.248, 6.039, 19.239], [1.997, 2.456, 19.21], [3.099, 4.837, 19.286], [4.182, 1.227, 20.35], [2.075, 0.004, 20.382], [5.274, 3.614, 20.334], [0.88, 4.656, 20.397]]}, "structure_relaxed_in_r2scan": {"lattice_angstrom": [[6.769, 0.0, 0.0], [0.0, 6.769, 0.0], [1.82, 0.124, 34.173]], "species": ["Zr", "Ni", "Ni", "Ni", "Ni", "Ni", "Ni", "Zr", "Ni", "Ni", "Zr", "As", "As", "As", "As", "B", "B", "B", "B", "As", "As", "As", "As", "B", "B", "B", "B", "As", "As", "As", "As", "B", "B", "B", "B", "As", "As", "As", "As", "B", "B", "B", "B", "As", "As", "As", "As", "B", "B", "B", "B", "As", "As", "As", "As", "B", "B", "B", "B", "As", "As", "As", "As", "B", "B", "B", "B", "As", "As", "As", "As", "B", "B", "B", "B", "As", "As", "As", "As", "Zr", "Zr", "Ni", "Ni", "As", "Zr", "Ni", "Ni", "Ni", "Ni", "Ni", "Ni", "Zr", "Ni", "Ni", "Zr", "Ni", "Ni", "Ni", "Zr", "Ni", "Ni", "Ni", "Zr", "Ni", "Ni", "Ni", "Zr", "Ni", "Ni", "Ni", "Zr", "Ni"], "cartesian_positions_angstrom": [[4.519, 6.654, -12.712], [0.958, 3.263, -12.713], [2.118, 5.506, -12.673], [5.548, 2.232, -12.584], [6.599, 5.262, -11.622], [4.379, 4.244, -11.592], [3.29, 1.983, -11.475], [0.841, 0.822, -11.429], [3.146, 6.532, -10.532], [6.302, 3.184, -10.508], [2.006, 3.941, -10.538], [6.685, 5.151, -9.137], [3.341, 1.592, -9.106], [6.741, 1.582, -8.944], [3.484, 5.096, -8.823], [1.66, 5.072, -7.817], [5.03, 1.678, -7.826], [1.681, 1.683, -7.805], [5.142, 5.116, -7.722], [1.677, 3.377, -6.6], [5.085, 3.371, -6.601], [1.674, -0.003, -6.597], [5.078, 0.026, -6.552], [3.381, 3.395, -5.403], [3.37, 6.758, -5.388], [-0.001, 3.368, -5.387], [0.001, 6.784, -5.372], [3.382, 5.074, -4.19], [3.378, 1.694, -4.2], [-0.003, 5.074, -4.195], [0.004, 1.694, -4.178], [5.077, 1.692, -2.992], [5.077, 5.077, -2.992], [1.692, 1.692, -2.992], [1.692, 5.077, -2.992], [5.077, 3.384, -1.795], [5.077, 6.769, -1.795], [1.692, 3.384, -1.795], [1.692, 6.769, -1.795], [0.0, 6.769, -0.598], [0.0, 3.384, -0.598], [3.384, 6.769, -0.598], [3.384, 3.384, -0.598], [0.0, 1.692, 0.598], [0.0, 5.077, 0.598], [3.384, 1.692, 0.598], [3.384, 5.077, 0.598], [1.692, 5.077, 1.795], [1.692, 1.692, 1.795], [5.077, 5.077, 1.795], [5.077, 1.692, 1.795], [1.692, 6.769, 2.992], [1.692, 3.384, 2.992], [5.077, 6.769, 2.992], [5.077, 3.384, 2.992], [3.375, 3.391, 4.192], [3.372, 6.772, 4.18], [0.012, 3.389, 4.191], [0.014, 6.775, 4.184], [3.372, 5.094, 5.386], [3.367, 1.688, 5.377], [0.024, 5.091, 5.382], [0.019, 1.693, 5.386], [5.088, 5.099, 6.528], [5.071, 1.691, 6.525], [1.696, 5.093, 6.631], [1.7, 1.698, 6.627], [5.068, 3.395, 7.661], [5.082, 0.015, 7.73], [1.707, 3.396, 7.83], [1.7, 0.016, 7.871], [6.7, 3.382, 8.896], [3.461, 3.389, 8.961], [3.468, 0.016, 9.022], [6.704, 6.794, 9.03], [6.383, 4.989, 10.114], [3.741, 1.739, 10.178], [3.774, 5.057, 10.222], [6.397, 1.808, 10.208], [1.227, 6.465, 11.626], [2.58, 3.046, 12.459], [0.271, 1.904, 12.522], [3.487, 5.483, 12.491], [5.34, 0.1, 12.606], [5.955, 4.213, 13.506], [2.433, 0.711, 13.664], [4.649, 1.97, 13.708], [1.552, 5.181, 13.836], [3.486, 4.026, 14.701], [4.393, 6.305, 14.699], [1.203, 2.908, 14.756], [0.114, 0.501, 14.847], [2.311, 6.043, 15.906], [0.172, 4.839, 15.886], [3.325, 1.684, 15.947], [5.73, 2.766, 15.914], [2.092, 3.799, 16.954], [0.885, 1.657, 17.012], [4.473, 4.884, 16.993], [5.478, 0.52, 17.084], [6.604, 3.598, 18.068], [4.404, 2.474, 18.147], [0.893, 5.981, 18.155], [3.286, 0.268, 18.257], [6.343, 1.363, 19.181], [5.227, 5.956, 19.272], [1.976, 2.391, 19.258], [3.069, 4.781, 19.317], [4.134, 1.144, 20.4], [2.005, -0.042, 20.429], [5.232, 3.524, 20.388], [0.839, 4.571, 20.429]]}}, {"contact_face": "(10-11)", "contact_strains_percent": [6.6, -2.1], "area_angstrom2": 68.7, "formula": "As54B48Ni52Zr21", "electron_barrier_eV": 1.19, "hole_barrier_eV": 0.57, "interface_energy_J_per_m2": 0.89, "rough_electron_barriers_at_the_semiconductors_upper_and_lower_faces_from_the_field_in_its_middle_eV": [1.0, 1.38], "k_mesh": [4, 4, 1], "largest_force_eV_per_angstrom": 0.089, "relaxation_settled": true, "thickest_mixed_layer_angstrom": 0.0, "contact_atoms": 73, "contact_atoms_over_3.6_angstrom_from_the_semiconductors": 52, "structure_from_the_learned_potential": {"lattice_angstrom": [[-6.769, 0.0, 0.0], [-3.384, -10.154, 0.0], [-1.577, 3.215, 35.67]], "species": ["Ni", "Ni", "Zr", "Zr", "Ni", "Ni", "Ni", "Ni", "Ni", "Ni", "Ni", "Ni", "Zr", "Ni", "Zr", "Ni", "Zr", "Ni", "Ni", "Zr", "As", "As", "As", "As", "As", "As", "B", "B", "B", "B", "B", "B", "As", "As", "As", "As", "As", "As", "B", "B", "B", "B", "B", "B", "As", "As", "As", "As", "As", "As", "B", "B", "B", "B", "B", "B", "As", "As", "As", "As", "As", "As", "B", "B", "B", "B", "B", "B", "As", "As", "As", "As", "As", "As", "B", "B", "B", "B", "B", "B", "As", "As", "As", "As", "As", "As", "B", "B", "B", "B", "B", "B", "As", "As", "As", "As", "As", "As", "B", "B", "B", "B", "B", "B", "As", "As", "As", "As", "As", "As", "B", "B", "B", "B", "B", "B", "As", "As", "As", "As", "As", "As", "Zr", "Ni", "Ni", "Zr", "Zr", "Ni", "Zr", "Zr", "Ni", "Ni", "Ni", "Ni", "Ni", "Ni", "Ni", "Ni", "Ni", "Zr", "Ni", "Zr", "Ni", "Ni", "Ni", "Zr", "Zr", "Ni", "Ni", "Ni", "Ni", "Ni", "Ni", "Ni", "Ni", "Zr", "Zr", "Ni", "Ni", "Ni", "Ni", "Zr", "Zr", "Ni", "Ni", "Ni", "Ni", "Ni", "Ni", "Ni", "Ni", "Zr", "Zr", "Ni", "Ni"], "cartesian_positions_angstrom": [[-6.636, -5.977, -13.929], [-1.588, -0.912, -13.863], [-5.756, -8.501, -13.857], [-7.446, -3.463, -13.692], [-3.094, -2.695, -12.997], [-2.157, -5.798, -12.921], [-3.88, -0.437, -12.811], [-8.236, -8.078, -12.714], [-4.567, -6.543, -12.384], [-6.22, -1.48, -12.313], [-5.261, -4.007, -12.307], [-3.774, -8.941, -12.169], [-6.856, -6.196, -11.341], [-6.184, -8.71, -11.317], [-1.744, -0.936, -11.209], [-4.355, -2.156, -11.05], [-2.647, -4.157, -11.025], [-2.876, -6.983, -10.804], [-6.911, -3.329, -10.687], [-8.53, -9.762, -10.61], [-6.679, -8.202, -9.076], [-6.772, -1.68, -9.05], [-3.437, -1.803, -9.009], [-3.365, -8.25, -8.944], [-6.802, -5.015, -8.945], [-3.405, -5.453, -8.897], [-1.712, -1.675, -7.825], [-8.394, -8.433, -7.806], [-5.074, -8.409, -7.777], [-5.092, -1.692, -7.786], [-5.102, -5.115, -7.745], [-1.704, -5.107, -7.733], [-5.083, -10.138, -6.627], [-8.444, -10.139, -6.612], [-1.718, -3.378, -6.597], [-5.073, -3.393, -6.586], [-8.42, -6.777, -6.531], [-5.103, -6.769, -6.518], [-6.764, -6.781, -5.328], [-6.779, -3.391, -5.403], [-3.377, -6.771, -5.372], [-3.39, -3.372, -5.387], [-3.38, 0.003, -5.399], [-6.766, 0.011, -5.419], [-6.773, -5.07, -4.18], [-6.768, -1.689, -4.208], [-3.379, -5.069, -4.189], [-3.384, -1.686, -4.192], [-6.769, -8.475, -4.174], [-3.385, -8.466, -4.19], [-5.077, -8.461, -2.992], [-5.077, -5.077, -2.992], [-8.461, -8.461, -2.992], [-8.461, -5.077, -2.992], [-1.692, -1.692, -2.992], [-5.077, -1.692, -2.992], [-5.077, -6.769, -1.795], [-5.077, -3.384, -1.795], [-8.461, -6.769, -1.795], [-1.692, -3.384, -1.795], [-5.077, -10.154, -1.795], [-8.461, -10.154, -1.795], [-6.769, 0.0, -0.598], [-3.384, -6.769, -0.598], [-3.384, 0.0, -0.598], [-6.769, -6.769, -0.598], [-6.769, -3.384, -0.598], [-3.384, -3.384, -0.598], [-3.384, -8.461, 0.598], [-3.384, -5.077, 0.598], [-6.769, -8.461, 0.598], [-6.769, -5.077, 0.598], [-6.769, -1.692, 0.598], [-3.384, -1.692, 0.598], [-5.077, -1.692, 1.795], [-8.461, -8.461, 1.795], [-1.692, -1.692, 1.795], [-5.077, -8.461, 1.795], [-5.077, -5.077, 1.795], [-8.461, -5.077, 1.795], [-5.077, 0.0, 2.992], [-8.461, -6.769, 2.992], [-1.692, 0.0, 2.992], [-5.077, -6.769, 2.992], [-5.077, -3.384, 2.992], [-1.692, -3.384, 2.992], [-3.383, -3.381, 4.179], [-3.386, -0.002, 4.196], [-6.768, -3.394, 4.184], [-6.77, -0.008, 4.193], [-3.386, -6.766, 4.178], [-6.77, -6.766, 4.191], [-3.385, -1.7, 5.394], [-6.769, -8.456, 5.389], [-6.771, -1.714, 5.386], [-3.387, -8.456, 5.375], [-3.38, -5.069, 5.359], [-6.77, -5.073, 5.394], [-5.046, -5.082, 6.561], [-8.472, -8.436, 6.571], [-1.72, -5.058, 6.576], [-5.085, -1.724, 6.588], [-5.071, -8.452, 6.583], [-1.687, -1.724, 6.593], [-8.476, -10.144, 7.713], [-1.669, -0.018, 7.747], [-8.456, -6.724, 7.768], [-5.029, -6.75, 7.764], [-5.105, -3.441, 7.794], [-1.746, -3.399, 7.825], [-6.778, -10.149, 8.891], [-6.725, -6.695, 8.896], [-6.817, -3.477, 8.971], [-6.735, -0.02, 8.986], [-3.363, -6.769, 9.017], [-3.442, -3.404, 9.07], [-6.685, -8.391, 9.935], [-6.691, -1.806, 10.093], [-3.755, -1.605, 10.188], [-3.065, -8.451, 10.25], [-6.818, -5.129, 10.299], [-3.463, -5.129, 10.345], [-5.021, -10.137, 11.032], [-8.403, -5.578, 11.982], [-5.284, -4.7, 12.02], [-2.673, -3.214, 12.216], [-7.805, -8.3, 12.264], [-3.58, -0.766, 12.402], [-4.275, -6.945, 12.56], [-5.918, -1.873, 12.672], [-3.298, -9.391, 12.76], [-7.35, -3.963, 13.512], [-5.703, -9.07, 13.568], [-6.626, -6.337, 13.568], [-1.485, -1.249, 13.623], [-2.944, -4.963, 14.101], [-9.003, -7.217, 14.202], [-8.087, -10.039, 14.262], [-3.85, -2.199, 14.301], [-5.325, -4.398, 15.052], [-4.488, -6.914, 15.187], [-3.703, -9.486, 15.265], [-6.126, -1.868, 15.277], [-7.83, -5.508, 15.596], [-2.773, -0.45, 15.646], [-1.839, -2.991, 15.696], [-6.967, -8.028, 15.708], [-3.374, -5.165, 16.596], [-5.05, -0.119, 16.681], [-4.231, -2.45, 16.712], [-2.58, -7.472, 16.68], [-5.73, -6.088, 17.203], [-0.641, -1.086, 17.259], [-6.59, -3.435, 17.254], [-4.939, -8.41, 17.308], [-8.123, -5.568, 18.258], [-3.016, -0.49, 18.265], [-2.09, -2.995, 18.344], [-7.187, -8.073, 18.34], [-3.833, -6.686, 18.666], [-5.521, -1.647, 18.654], [-4.583, -4.147, 18.756], [-9.668, -9.199, 18.752], [-6.096, -6.343, 19.712], [-1.015, -1.195, 19.756], [-6.975, -3.567, 19.748], [-5.287, -8.678, 19.802], [-8.45, -7.288, 20.333], [-3.338, -2.207, 20.324], [-2.577, -4.525, 20.396], [-7.611, -9.593, 20.329], [-4.078, -6.726, 21.322], [-5.7, -1.645, 21.246], [-4.873, -4.228, 21.371], [-3.205, -9.25, 21.347]]}, "structure_relaxed_in_r2scan": {"lattice_angstrom": [[-6.769, 0.0, 0.0], [-3.384, -10.154, 0.0], [-1.674, 3.126, 35.707]], "species": ["Ni", "Ni", "Zr", "Zr", "Ni", "Ni", "Ni", "Ni", "Ni", "Ni", "Ni", "Ni", "Zr", "Ni", "Zr", "Ni", "Zr", "Ni", "Ni", "Zr", "As", "As", "As", "As", "As", "As", "B", "B", "B", "B", "B", "B", "As", "As", "As", "As", "As", "As", "B", "B", "B", "B", "B", "B", "As", "As", "As", "As", "As", "As", "B", "B", "B", "B", "B", "B", "As", "As", "As", "As", "As", "As", "B", "B", "B", "B", "B", "B", "As", "As", "As", "As", "As", "As", "B", "B", "B", "B", "B", "B", "As", "As", "As", "As", "As", "As", "B", "B", "B", "B", "B", "B", "As", "As", "As", "As", "As", "As", "B", "B", "B", "B", "B", "B", "As", "As", "As", "As", "As", "As", "B", "B", "B", "B", "B", "B", "As", "As", "As", "As", "As", "As", "Zr", "Ni", "Ni", "Zr", "Zr", "Ni", "Zr", "Zr", "Ni", "Ni", "Ni", "Ni", "Ni", "Ni", "Ni", "Ni", "Ni", "Zr", "Ni", "Zr", "Ni", "Ni", "Ni", "Zr", "Zr", "Ni", "Ni", "Ni", "Ni", "Ni", "Ni", "Ni", "Ni", "Zr", "Zr", "Ni", "Ni", "Ni", "Ni", "Zr", "Zr", "Ni", "Ni", "Ni", "Ni", "Ni", "Ni", "Ni", "Ni", "Zr", "Zr", "Ni", "Ni"], "cartesian_positions_angstrom": [[-6.598, -5.972, -13.997], [-1.542, -0.907, -13.92], [-5.745, -8.512, -13.902], [-7.417, -3.469, -13.732], [-3.082, -2.654, -13.088], [-2.096, -5.851, -12.999], [-3.849, -0.403, -12.854], [-8.213, -8.11, -12.751], [-4.518, -6.511, -12.446], [-6.166, -1.5, -12.35], [-5.236, -3.95, -12.341], [-3.758, -8.974, -12.231], [-6.807, -6.192, -11.405], [-6.184, -8.743, -11.334], [-1.704, -0.972, -11.265], [-4.23, -2.12, -11.093], [-2.738, -4.214, -11.183], [-2.845, -7.021, -10.842], [-6.9, -3.34, -10.691], [-8.555, -9.819, -10.65], [-6.678, -8.253, -9.082], [-6.817, -1.68, -9.029], [-3.474, -1.714, -9.004], [-3.371, -8.275, -8.966], [-6.806, -5.033, -8.966], [-3.377, -5.376, -8.926], [-1.732, -1.672, -7.822], [-8.408, -8.44, -7.831], [-5.073, -8.409, -7.796], [-5.127, -1.697, -7.786], [-5.095, -5.107, -7.786], [-1.694, -5.115, -7.745], [-5.092, -10.134, -6.62], [-8.46, -10.136, -6.605], [-1.726, -3.383, -6.601], [-5.08, -3.398, -6.595], [-8.422, -6.779, -6.547], [-5.097, -6.764, -6.545], [-6.763, -6.782, -5.34], [-6.784, -3.393, -5.405], [-3.377, -6.772, -5.382], [-3.396, -3.377, -5.385], [-3.388, 0.009, -5.396], [-6.777, 0.013, -5.409], [-6.773, -5.072, -4.182], [-6.77, -1.691, -4.207], [-3.382, -5.073, -4.19], [-3.385, -1.686, -4.194], [-6.769, -8.471, -4.175], [-3.389, -8.462, -4.191], [-5.077, -8.461, -2.992], [-5.077, -5.077, -2.992], [-8.461, -8.461, -2.992], [-8.461, -5.077, -2.992], [-1.692, -1.692, -2.992], [-5.077, -1.692, -2.992], [-5.077, -6.769, -1.795], [-5.077, -3.384, -1.795], [-8.461, -6.769, -1.795], [-1.692, -3.384, -1.795], [-5.077, -10.154, -1.795], [-8.461, -10.154, -1.795], [-6.769, 0.0, -0.598], [-3.384, -6.769, -0.598], [-3.384, 0.0, -0.598], [-6.769, -6.769, -0.598], [-6.769, -3.384, -0.598], [-3.384, -3.384, -0.598], [-3.384, -8.461, 0.598], [-3.384, -5.077, 0.598], [-6.769, -8.461, 0.598], [-6.769, -5.077, 0.598], [-6.769, -1.692, 0.598], [-3.384, -1.692, 0.598], [-5.077, -1.692, 1.795], [-8.461, -8.461, 1.795], [-1.692, -1.692, 1.795], [-5.077, -8.461, 1.795], [-5.077, -5.077, 1.795], [-8.461, -5.077, 1.795], [-5.077, 0.0, 2.992], [-8.461, -6.769, 2.992], [-1.692, 0.0, 2.992], [-5.077, -6.769, 2.992], [-5.077, -3.384, 2.992], [-1.692, -3.384, 2.992], [-3.382, -3.376, 4.182], [-3.386, 0.003, 4.2], [-6.766, -3.387, 4.186], [-6.768, -0.004, 4.198], [-3.386, -6.762, 4.181], [-6.77, -6.759, 4.195], [-3.384, -1.698, 5.4], [-6.77, -8.447, 5.391], [-6.768, -1.712, 5.395], [-3.387, -8.45, 5.378], [-3.378, -5.061, 5.363], [-6.766, -5.061, 5.397], [-5.042, -5.064, 6.566], [-8.474, -8.428, 6.58], [-1.713, -5.047, 6.576], [-5.08, -1.714, 6.605], [-5.072, -8.444, 6.582], [-1.685, -1.713, 6.601], [-8.478, -10.138, 7.739], [-1.675, -0.003, 7.757], [-8.453, -6.71, 7.774], [-5.029, -6.736, 7.759], [-5.086, -3.424, 7.826], [-1.734, -3.394, 7.835], [-6.791, -10.13, 8.899], [-6.717, -6.68, 8.904], [-6.804, -3.459, 8.993], [-6.734, 0.002, 8.988], [-3.362, -6.743, 9.003], [-3.415, -3.388, 9.122], [-6.684, -8.383, 9.948], [-6.767, -1.775, 10.119], [-3.777, -1.579, 10.222], [-3.116, -8.408, 10.242], [-6.788, -5.119, 10.305], [-3.456, -5.131, 10.354], [-5.016, -10.099, 11.071], [-8.399, -5.58, 11.96], [-5.221, -4.716, 11.985], [-2.507, -3.139, 12.139], [-7.818, -8.318, 12.254], [-3.523, -0.762, 12.446], [-4.265, -6.988, 12.585], [-5.859, -1.879, 12.671], [-3.282, -9.412, 12.848], [-7.316, -3.963, 13.513], [-5.687, -9.051, 13.595], [-6.627, -6.361, 13.565], [-1.422, -1.243, 13.677], [-2.944, -4.908, 14.039], [-9.011, -7.185, 14.198], [-8.053, -10.048, 14.272], [-3.806, -2.226, 14.298], [-5.304, -4.384, 15.072], [-4.506, -6.93, 15.19], [-3.68, -9.472, 15.299], [-6.111, -1.858, 15.274], [-7.821, -5.503, 15.58], [-2.745, -0.443, 15.655], [-1.828, -3.007, 15.701], [-6.975, -8.037, 15.709], [-3.366, -5.158, 16.588], [-5.038, -0.105, 16.694], [-4.231, -2.457, 16.714], [-2.589, -7.476, 16.686], [-5.741, -6.099, 17.189], [-0.636, -1.106, 17.256], [-6.595, -3.448, 17.251], [-4.962, -8.428, 17.314], [-8.135, -5.589, 18.243], [-3.018, -0.522, 18.245], [-2.124, -3.041, 18.329], [-7.237, -8.128, 18.321], [-3.849, -6.709, 18.667], [-5.518, -1.661, 18.662], [-4.618, -4.186, 18.74], [-9.716, -9.245, 18.753], [-6.13, -6.382, 19.699], [-1.046, -1.249, 19.749], [-7.015, -3.623, 19.745], [-5.34, -8.727, 19.79], [-8.494, -7.361, 20.308], [-3.39, -2.25, 20.298], [-2.638, -4.597, 20.372], [-7.656, -9.693, 20.299], [-4.134, -6.801, 21.306], [-5.758, -1.726, 21.253], [-4.949, -4.331, 21.338], [-3.288, -9.332, 21.316]]}}], "notes_on_the_results": {"notes": ["in cells 1 and 2 the two interfaces together are rich in the semiconductor's anions, as the search could choose among a face's endings and add atoms; a real contact with fewer to draw on could have another barrier", "the search could add or remove atoms at the chemical potentials given, as if from a reservoir, and the interface energy includes what that gained; had the two crystals been their only source, with pure elements left over, the same cells would give 1.26 J/m², or less if those elements reacted in turn"]}, "run_times": ["structure search with the learned potential PET-MAD, 2 runs (112 to 175 atoms): 735 to 1,029 s each on 16 vCPUs (AMD EPYC, Intel Xeon).", "r²SCAN relaxation in our DFT code, 2 runs (112 to 175 atoms): 124 to 319 s each on 16 vCPUs (AMD EPYC).", "r²SCAN single point in our DFT code (112 atoms): 587 s on 16 vCPUs (Intel Xeon).", "r²SCAN single point in our DFT code (175 atoms): 312 s on 16 vCPUs (AMD EPYC)."]}